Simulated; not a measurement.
{"formula": "La3ONS2", "space_group": "C2/m", "property": "point defect", "of": {"defect": "N on S's site", "site": ["S", "4i", 0.2108, 0, 0.1552]}, "method": {"name": "r²SCAN supercell at one k-point, searched from several starting structures in PBEsol, relaxed in VASP, given its energies by single points in our DFT code, corrected for its size, and set against HSE06's band edges", "program": "VASP 6.6.1 for the supercells' structures, with our DFT code for their energies, our DFT code for the band edges and the permittivity, and pydefect 0.10.1 for the correction", "known_error": "This sort of defect wasn't checked systematically, but donors' levels deeper than 0.1 eV were 0.4 eV from measured ones on average, and anion vacancies' 0.6 eV; formation energies were 0.5 eV off for Schottky and Frenkel pairs, nearly all in halides, and a like calculation of neutral oxygen vacancies was 0.8 eV off. All those tests but the oxygen vacancies' had VASP's energies for the supercells, and not our DFT code's. The cells weren't relaxed again in our DFT code, which would usually change the energies only slightly. A capture's relaxation and emission peak are more sensitive to that."}, "notes": ["Charges from +1 to −1 were calculated, in a supercell of 56 atoms whose images lie 10.0 Å apart. There, at one mean-value k-point, away from Γ, VASP relaxed nine defect structures with PBEsol, and then, with r²SCAN, the best at each charge that the defect held. A relaxation stops, often at its first step in the second functional, once it is predicted to gain under 4 meV more in the first or 8 meV in the second, and that gain is counted. One that runs out of steps may have up to 50 meV left. The size correction (after Kumagai and Oba) uses a static permittivity of 15.0 to 19.7 by axis. Of two sites it is on the one that is lowest at a charge of −1, by 0.31 eV in PBEsol. Its other charges were started only there, and on another site its levels may differ.", "N₂ and O₂ are taken as no richer than at 1000 K and 1 bar, and all else is at 0 K.", "The remaining notes are on the crystal's structure and ground state.", "The gap in r²SCAN is typically 20 to 30% too narrow, by our tests."], "caution": "Some of these results are doubtful; see the notes after them.", "values": {"host_band_gap_eV": 2.93, "stable_charges": null, "transition_levels": [{"charges": "0/-1", "above_valence_band_eV": null, "below_conduction_band_eV": null}], "formation_energy_with_fermi_level_at_valence_band_top_eV": {"0": 2.04, "-1": 2.97}, "formation_energy_with_fermi_level_in_mid_gap_eV": 1.51, "growth_for_these_energies": {"favours_the_defect": "most", "chemical_potentials_from_elements_at_0_K_eV": {"N": -1.03, "S": -3.23}, "in_equilibrium_with": ["N₂ gas at 1000 K and 1 bar", "solid La₄N₂S₃ from the Materials Project", "solid LaN from our own calculations"]}, "opposite_growth": {"chemical_potentials_from_elements_at_0_K_eV": {"N": -1.79, "S": -3.17}, "in_equilibrium_with": ["solid La₄N₂S₃ from the Materials Project", "solid LaS from the Materials Project", "solid La₃NS₃ from the Materials Project"], "adds_to_formation_energy_eV": 0.82}, "unpaired_electrons": {"0": 1, "-1": 0}, "capture_of_a_carrier": {"charge_before": 0, "captures": "electron", "zero_phonon_line_eV": 2.0, "relaxation_energy_eV": 0.66, "mean_phonon_energy_meV": 36, "huang_rhys_factor": null, "classical_barrier_to_nonradiative_capture_eV": null, "emission_peak_if_radiative_eV": 1.34, "emission_width_at_300_K_eV": 0.47}}, "structure": {"cell": {"a": 15.88, "b": 4.091, "c": 10.07, "beta": 97.78}, "sites": [["La", "4i", 0.0447, 0, 0.2696], ["La", "4i", 0.2014, 0, 0.6706], ["La", "4i", 0.3854, 0, 0.0481], ["O", "4i", 0.4663, 0, 0.8565], ["N", "4i", 0.1013, 0, 0.8105], ["S", "4i", 0.2108, 0, 0.1552], ["S", "4i", 0.369, 0, 0.5235]], "relaxed_in": "r²SCAN", "starting_structure": "a calculated one, made by putting other elements into a structure from the Materials Project or the Crystallography Open Database and relaxing it with the learned potential PET-OMat"}, "ground_state": {"method": "r²SCAN", "program": "our DFT code", "energy_above_hull_meV_per_atom": 4, "magnetic_order": "none"}, "notes_on_the_results": {"notes": ["Aligned by the mean electrostatic potential, HSE06's valence-band top lies 0.47 eV below r²SCAN's, and its conduction-band bottom 0.16 eV above r²SCAN's, whose gap is 2.29 eV with the supercell's settings. Unless it is said below, a deep level stays put while those edges move, so its depth changes by that edge's shift.", "The formation energies and levels are from single points in our DFT code with r²SCAN, at the same k-point, on the structures that VASP relaxed: the perfect cell's and the defect's at charges of +1, 0 and −1. The elements' energies are our DFT code's too, as the chemical potentials are. The structures, the spins, the orbitals that decide which states count and the relaxation that follows a capture are VASP's. So are r²SCAN's own gap and band edges above.", "At a charge of −1, it has 4 La at 2.36 to 3.28 Å and 2 O at 3.51 Å, where S had 6 La at 2.92 to 3.14 Å and 2 O at 3.47 Å (of which 2 La are now 3.52 Å away), and lies 0.5 Å off the site. At a charge of 0, with one unpaired electron and 70% of the atoms' spin on one N, it has 3 La at 2.51 to 2.59 Å and 2 O at 3.41 Å, where S had 6 La at 2.92 to 3.14 Å and 2 O at 3.47 Å (of which 3 La are now 3.38 to 3.42 Å away), and lies 0.4 Å off the site. At a charge of +1, it has 3 La at 2.43 to 2.47 Å and 2 O at 3.46 Å, where S had 6 La at 2.92 to 3.14 Å and 2 O at 3.47 Å (of which 3 La are now 3.46 to 3.49 Å away), and lies 0.5 Å off the site.", "These energies put the crystal 4 meV per atom above its competing phases of other formulas, which is within the functional's error, so it is taken as level with them, which narrows the chemical potentials' range or fixes them.", "At a charge of 0 the defect can capture an electron from the conduction-band bottom, which frees 2.00 eV. The atoms then move, by 2.6 amu^½ Å in mass-weighted distance, and give 0.66 eV to phonons, so the emission peaks at 1.34 eV. Of that relaxation, 0.22 eV is the correction for the cell's size, mostly for the ions' polarisation beyond it. The motion and its forces are only those within the cell. By the forces that set off that motion, the phonons' mean energy is 36 meV. That makes the band 0.36 eV wide at half its height in the cold, and 0.47 eV at 300 K. The classical barrier to capture and the Huang–Rhys factor are too sensitive to the small forces that were left on the initial structure to be given. Any error in HSE06's gap passes into these energies. Stiff modes rule the phonons' mean energy, so a Huang–Rhys factor made from it would be a lower bound. In our tests in GaN, this method's emission peaks were 0.15 to 0.9 eV too low.", "Much of the conduction-band bottom lies on La, whose 4f levels r²SCAN misplaces, so the defect's levels are less sure than usual.", "The energy at a charge of +1 turns on whether one of its orbitals shifts with a band edge from r²SCAN to HSE06, so neither that nor its levels are settled. Whether a charge more positive than 0 is stable isn't known, since that turns on an energy that this method can't give.", "Only the nearest neighbours are listed, so longer bonds may be left out. HSE06 often makes so wide a gap too narrow, by a few tenths of an eV or, in the widest, by over 2 eV, so levels may lie further from one edge or both than is given, and one just inside the true gap may be missed. The edges' error also passes into the formation energies of charged states, and of those with a shallow or localised carrier.", "With two or more holes, this defect may have a lower structure than the search found, since the atoms around it can then bond or move in more ways than were tried. So the values that this is likeliest to change aren't given, and the others are for the structures that were found."]}, "run_times": {"this_property": ["Our DFT code, r²SCAN single point (14 atoms, 36 k-points): 15 s on 4 vCPUs (Intel Xeon).", "Our DFT code, HSE06 single point with band energies (14 atoms, 36 k-points, bands at 3 k-points): 3.4 min on 16 vCPUs (Intel Xeon).", "Our DFT code, r²SCAN single point with band energies (14 atoms, 60 k-points, bands at 4 k-points): 25 s on 4 vCPUs (Intel Xeon).", "Our DFT code, r²SCAN DFPT Γ-point phonons, permittivity and Born charges with their ground state (14 atoms, 60 k-points, further k-points of its own for the field's response): 52 s on 16 vCPUs (AMD EPYC).", "pydefect, finite-size charge corrections, 11 runs: 2 to 3 s each on 4 vCPUs, summing to 24 s.", "Our DFT code, r²SCAN single point, 4 runs (56 atoms, 1 k-point): from 44 s (charged cell) to 88 s (spin-polarised) on 4 vCPUs (Intel Xeon), summing to 4.2 min.", "Its runs, timed or not, include those on the perfect crystal, and any on an element, but not those behind its hull of competing phases."]}}